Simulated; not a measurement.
{"title": "Dissociative adsorption, on bare Ge(100), with buckled dimers (p(2×2)): SiH₃(NiPr₂) dissociates at its bond to NiPr₂", "sort": "dissociative adsorption", "process": "Steps of this sort occur in chemical vapour and atomic layer deposition. These molecules and this surface are one of many combinations that were calculated for comparison, and need not be a working process.", "equation": "SiH₃(NiPr₂) → SiH₃* + NiPr₂*", "notation": "A star marks what is bound to the surface. NiPr₂ is diisopropylamido.", "surface": "bare Ge(100), with buckled dimers (p(2×2))", "molecules": ["SiH₃(NiPr₂), (diisopropylamino)silane (DIPAS)"], "series": [{"series": "on several surfaces: SiH₃(NiPr₂) dissociates at its bond to NiPr₂", "what_changes": "the surface", "here": "bare Ge(100), with buckled dimers (p(2×2))"}], "method": {"slab": "The slab was cut from the bulk crystal, with 7 atomic layers and an H-capped back. The lowest 2 layers and their H are held. The cell has r²SCAN+rVV10's own lattice constants. The p(2×2) buckling stands in for the real face's closely related c(4×2). For this record DFT relaxed all but the 32 held atoms of the slab's 72 (Ge₅₆H₁₆), in a periodic cell of 11.31 by 11.31 Å at 90° (1.28 nm²) that is 27.5 Å high.", "dft": "Plane-wave PAW DFT in our DFT code, with a cutoff of 510 eV (around which the plane waves fade out), a 2×2 mesh of k-points shifted from Γ by 0.5 and 0.5 of a step, Gaussian smearing of 0.01 eV and a dipole correction. Each gas is one molecule in a box, at the same cutoff. Structures were converged on r²SCAN+rVV10's own forces, to 0.03 eV/Å unless a doubt says otherwise, by our optimiser, in which a learned potential only chooses the next point. Each energy is then a single point with a search for lower electronic states, magnetic ones included. The values in HSE06-D3(BJ), rev-vdW-DF2 and RPBE are such single points on r²SCAN+rVV10's structures, and not those methods' own minima or saddles. RPBE has no dispersion term, so can put a state that dispersion binds, as it does a large adsorbed molecule, far too high.", "search": "Paths were searched with the potential PET-MAD (PET-MAD-S 1.6, learned from r²SCAN without spin), with D3(BJ) added. From 4 choices of reacting atoms it relaxed 199 poses with the bonds half made, tried to climb from 26 of them to saddles, and drove the bonds from 20 other starts, and found 29 paths, repeats included. The choices were of these sorts: with the molecule's Si brought to a Ge atom bonded to three Ge, and its N to a Ge atom bonded to three Ge, across the bond between those; with the molecule's Si brought to a Ge atom bonded to three Ge, and its N to a Ge atom bonded to three Ge. A second learned potential made 153 further searches for saddles and relaxed 200 poses of the adsorbed gas. The path that is given began as the second potential's proposal. 9 of the lowest paths were then tried in DFT. The record gives one that runs downhill from the gas if there is one, and otherwise the lowest, preferring those without side reactions. Each saddle has a negative curvature in DFT, and was followed down on both sides. A lower path, or another reaction altogether, may exist. Any barrier between the gas and the path's start wasn't searched for in DFT.", "zero_point_terms": "They are harmonic, from the vibrations of 16 atoms at and around the reacting bonds, with all the others held. Each is for r²SCAN+rVV10's own states, and needn't suit a method whose value is between others. None is given for a value whose free molecule isn't wholly among those atoms.", "warnings": "The optimiser's points go through the program's interface for dynamics, which can warn of a trajectory's energy whenever the search jumps to an unrelated structure. A real change of electronic state at a given structure shows against its single point, and is then listed as a doubt."}, "known_errors": ["This sort of step missed our check against measurements. Against 2 measured activation energies of water's and methanol's sticking on Si(001), with zero-point terms added, r²SCAN+rVV10 was off by 0.45 eV on average (123% of their mean size), and too low in each. On the same structures the error was 0.27 eV (74%) in HSE06-D3(BJ), 0.33 eV (92%) in rev-vdW-DF2, 0.15 eV (40%) in RPBE. An apparent activation energy of sticking is only a rough measure of the saddle's energy from the gas. No precursor was checked.", "In 97 random steps of this kind, searched with one potential, a second search with twice the tries found a path more than 0.1 eV lower, or one with no barrier, in 16, where barriers averaged 0.9 eV. Three slower ones hadn't ended, and neither search can find a mechanism that wasn't among its routes.", "On our structures, mostly of non-metals, VASP's single points repeated 133 of r²SCAN+rVV10's barriers to 0.008 eV on average (1% of their mean size), and 159 reaction energies to 0.012 eV (1%). A finer k-mesh moved such values by under 0.01 eV on average (under 1%), and by 0.17 eV at most.", "Energies are electronic ones, extrapolated to no smearing, with no zero-point, thermal or entropy terms and no spin–orbit coupling. They hold for this slab and coverage, and the slab's size wasn't varied for this case."], "reacting_bonds": {"site_and_mechanism": "with the molecule's Si brought to a Ge atom bonded to three Ge, and its N to a Ge atom bonded to three Ge", "bonds_to_form": ["Si73–Ge52", "N80–Ge53"], "bonds_to_break": ["Si73–N80"]}, "outcome": "One saddle was found on the path.", "values": [{"quantity": "barrier", "definition": "The energy of the saddle less that of the adsorbed complex. The path itself starts 0.25 eV above the latter, and no barrier between those two was calculated.", "eV": {"r²SCAN+rVV10": 0.66, "HSE06-D3(BJ)": 0.72, "rev-vdW-DF2": 0.79, "RPBE": 1.22}, "agreement": "The slab's 3 methods with dispersion span 0.13 eV, or 20% of r²SCAN+rVV10's value.", "zero_point_term_to_add_eV": {"r²SCAN+rVV10": -0.02}}, {"quantity": "saddle's energy from the gas", "definition": "The energy of the saddle less that of the reactants apart. It's negative where the saddle lies below the gas's level.", "eV": {"r²SCAN+rVV10": -0.3, "HSE06-D3(BJ)": -0.4, "rev-vdW-DF2": 0.01, "RPBE": 1.45}, "agreement": "The slab's 3 methods with dispersion lie on both sides of zero, and span 0.41 eV, or 137% of r²SCAN+rVV10's value. RPBE, without dispersion, has the opposite sign to r²SCAN+rVV10."}, {"quantity": "reverse barrier", "definition": "The energy of the saddle less that of the path's end.", "eV": {"r²SCAN+rVV10": 0.79, "HSE06-D3(BJ)": 0.82, "rev-vdW-DF2": 0.76, "RPBE": 1.05}, "agreement": "The slab's 3 methods with dispersion span 0.06 eV, or 8% of r²SCAN+rVV10's value.", "zero_point_term_to_add_eV": {"r²SCAN+rVV10": 0.02}}, {"quantity": "largest rise", "definition": "Each method's own largest rise from one state to a later one, between the reactants and the products, among the states that it calculated. In r²SCAN+rVV10 it's from the adsorbed complex to the saddle.", "eV": {"r²SCAN+rVV10": 0.66, "HSE06-D3(BJ)": 0.72, "rev-vdW-DF2": 0.79, "RPBE": 1.45}, "agreement": "The slab's 3 methods with dispersion span 0.13 eV, or 20% of r²SCAN+rVV10's value.", "zero_point_term_to_add_eV": {"r²SCAN+rVV10": -0.02}}, {"quantity": "adsorption energy", "definition": "The energy of the adsorbed complex less that of the reactants apart. It's negative where the gas binds, before it reacts. Only places near the reacting sites were searched.", "eV": {"r²SCAN+rVV10": -0.96, "HSE06-D3(BJ)": -1.12, "rev-vdW-DF2": -0.78, "RPBE": 0.23}, "agreement": "The slab's 3 methods with dispersion agree on the sign, and span 0.34 eV, or 35% of r²SCAN+rVV10's value. RPBE, without dispersion, has the opposite sign to r²SCAN+rVV10."}, {"quantity": "reaction energy", "definition": "The energy of the path's end less that of the reactants apart. It's negative where the step releases energy. The product is the minimum in which this path ends, and may not be the lowest.", "eV": {"r²SCAN+rVV10": -1.09, "HSE06-D3(BJ)": -1.22, "rev-vdW-DF2": -0.75, "RPBE": 0.4}, "agreement": "The slab's 3 methods with dispersion agree on the sign, and span 0.47 eV, or 43% of r²SCAN+rVV10's value. RPBE, without dispersion, has the opposite sign to r²SCAN+rVV10."}, {"quantity": "reaction energy to the lowest product found", "definition": "The same equation's energy, to the lowest product of a separate search over sites and conformers, which a learned potential proposed and DFT relaxed. No path to that product was calculated. This case's series take this value. Its route or site, before it relaxed: with the molecule's Si brought to a Ge atom bonded to three Ge, and its N to a Ge atom bonded to three Ge, across the bond between those. In it Ge49 is bonded to Si73, Ge41, Ge42 and Ge52; Ge52 is bonded to N80, Ge44, Ge45 and Ge49; Si73 is bonded to H75, H76, H74 and Ge49; N80 is bonded to C81, C78 and Ge52.", "eV": {"r²SCAN+rVV10": -1.54, "HSE06-D3(BJ)": -1.71, "rev-vdW-DF2": -1.15, "RPBE": 0.08}, "agreement": "The slab's 3 methods with dispersion agree on the sign, and span 0.56 eV, or 36% of r²SCAN+rVV10's value. RPBE, without dispersion, has the opposite sign to r²SCAN+rVV10."}], "rate_constants": {"about": "log₁₀ of rates in s⁻¹ over one saddle at one site, by harmonic transition-state theory. Each takes its method's energies, and r²SCAN+rVV10's quantum vibrations of the atoms that the zero-point terms cover, with those under 50 cm⁻¹ raised to that. The spread is that of the methods with dispersion. It isn't the whole error, since tunnelling, other paths, anharmonic motion and the other atoms' entropy are left out. None is given where a barrier is too low for the theory, or from a molecule that the method binds by under 3kT. They haven't been checked against measurements, and aren't rates of growth or etching.", "tables": [{"of": "From the adsorbed complex over the saddle. The molecule can desorb instead, so this doesn't rank gases by how readily they react.", "rates": [{"celsius": 100, "log10_per_second": {"r²SCAN+rVV10": 3.6, "HSE06-D3(BJ)": 2.7, "rev-vdW-DF2": 1.8, "RPBE": null}, "spread_in_decades": 1.8}, {"celsius": 200, "log10_per_second": {"r²SCAN+rVV10": 5.4, "HSE06-D3(BJ)": 4.7, "rev-vdW-DF2": 4.0, "RPBE": null}, "spread_in_decades": 1.4}, {"celsius": 300, "log10_per_second": {"r²SCAN+rVV10": 6.6, "HSE06-D3(BJ)": 6.1, "rev-vdW-DF2": 5.5, "RPBE": null}, "spread_in_decades": 1.1}, {"celsius": 400, "log10_per_second": {"r²SCAN+rVV10": 7.5, "HSE06-D3(BJ)": 7.0, "rev-vdW-DF2": 6.5, "RPBE": null}, "spread_in_decades": 1.0}]}, {"of": "Backwards from the path's end over the saddle.", "rates": [{"celsius": 100, "log10_per_second": {"r²SCAN+rVV10": 0.8, "HSE06-D3(BJ)": 0.3, "rev-vdW-DF2": 1.2, "RPBE": -2.7}, "spread_in_decades": 0.9}, {"celsius": 200, "log10_per_second": {"r²SCAN+rVV10": 3.1, "HSE06-D3(BJ)": 2.7, "rev-vdW-DF2": 3.4, "RPBE": 0.3}, "spread_in_decades": 0.7}, {"celsius": 300, "log10_per_second": {"r²SCAN+rVV10": 4.6, "HSE06-D3(BJ)": 4.2, "rev-vdW-DF2": 4.8, "RPBE": 2.2}, "spread_in_decades": 0.6}, {"celsius": 400, "log10_per_second": {"r²SCAN+rVV10": 5.6, "HSE06-D3(BJ)": 5.3, "rev-vdW-DF2": 5.8, "RPBE": 3.6}, "spread_in_decades": 0.5}]}]}, "states": {"about": "All of these are r²SCAN+rVV10's, unless a key names another method. An atom's number is its place in the cell, and a bonded neighbour is any atom within about 1.3 times the sum of the covalent radii, which at a saddle can be a mere contact. Energies count from the surface before the step, with any arriving gas far away. An imaginary wavenumber is from DFT's curvature along a direction that the optimiser's model gave, so its size is a lower limit. Stiff vibrations are the harmonic ones above 1300 cm⁻¹, of the atoms around the reacting bonds alone. Bader's charges are left out where their basins were doubtful, and on a slab with covalent bonds between like atoms, where their signs can mislead. Löwdin's are on another scale, and are too positive by the electrons that their orbitals miss, as their mean shows. A slab's gap and edges are those of the whole thin slab at its k-points, surface states and underside included, so they aren't the material's own. Those points omit Γ, so they can overstate even the slab's gap, and serve only to compare states. Where a molecule has no bound empty level, its LUMO is a state of its box. The dipole is the whole cell's, and is positive where its positive end is on top.", "in_order": [{"state": "the surface before the step", "is": "a minimum", "bonded_neighbours_Å": {"Ge52": "Ge44 2.53, Ge45 2.53, Ge49 2.53", "Ge53": "Ge46 2.44, Ge45 2.44, Ge50 2.53"}, "loewdin_charges_e": {"Ge52": -0.09, "Ge53": 0.2, "mean of all atoms": 0.03}, "gap_eV": {"r²SCAN+rVV10": 0.42, "HSE06-D3(BJ)": 0.76}, "band_edges_from_the_vacuum_eV": {"r²SCAN+rVV10": {"highest_filled": -5.0, "lowest_empty": -4.58}, "HSE06-D3(BJ)": {"highest_filled": -5.1, "lowest_empty": -4.34}}, "dipole_e_Å": -0.15}, {"state": "the arriving gas", "is": "a molecule of SiC₆H₁₇N", "lengths_Å": {"Si73–N80": 1.72}, "stiff_vibrations_per_cm": [1373, 1407, 2146, 2210, 2216, 3000, 3028], "bonded_neighbours_Å": {"Si73": "H75 1.48, H76 1.48, H74 1.49, N80 1.72", "N80": "C78 1.47, C81 1.47, Si73 1.72"}, "loewdin_charges_e": {"Si73": 0.83, "N80": -0.51, "mean of all atoms": 0.03}, "homo_lumo_gap_eV": {"r²SCAN+rVV10": 4.97, "HSE06-D3(BJ)": 5.33}}, {"state": "the adsorbed complex", "is": "a minimum off the path, the lowest that was found with the gas whole, which may lie at another site", "energy_eV": -0.96, "lengths_Å": {"Si73–N80": 1.69, "H75–Ge49": 1.81, "Si73–Ge49": 3.02}, "stiff_vibrations_per_cm": [1375, 1418, 1578, 2247, 2279, 2981, 3041], "bonded_neighbours_Å": {"Ge49": "H75 1.81, Ge42 2.47, Ge41 2.47, Ge52 2.57", "Si73": "H76 1.47, H74 1.48, H75 1.61, N80 1.69", "H75": "Si73 1.61, Ge49 1.81", "N80": "C81 1.48, C78 1.48, Si73 1.69"}, "loewdin_charges_e": {"Ge49": 0.16, "Si73": 0.88, "H75": -0.09, "N80": -0.47, "mean of all atoms": 0.03}, "gap_eV": {"r²SCAN+rVV10": 0.5, "HSE06-D3(BJ)": 0.85}, "dipole_e_Å": 0.46, "other_bonds_since_the_reactants": "Ge49–H75 formed"}, {"state": "the path's start", "is": "a minimum", "energy_eV": -0.7, "lengths_Å": {"Si73–Ge52": 3.1, "N80–Ge53": 2.31, "Si73–N80": 1.81}}, {"state": "the saddle", "is": "a saddle", "energy_eV": -0.3, "lengths_Å": {"Si73–Ge52": 2.39, "N80–Ge53": 1.97, "Si73–N80": 2.56}, "angles_deg": {"N80–Si73–Ge52": 125, "Si73–N80–Ge53": 93}, "imaginary_wavenumber_per_cm": 158, "stiff_vibrations_per_cm": [1377, 1414, 2093, 2178, 2181, 2936, 2959], "bonded_neighbours_Å": {"Ge52": "Si73 2.39, Ge44 2.44, Ge49 2.48, Ge45 2.50", "Ge53": "N80 1.97, Ge45 2.51, Ge46 2.51, Ge50 2.62", "Si73": "H75 1.48, H74 1.49, H76 1.49, Ge52 2.39", "N80": "C78 1.48, C81 1.49, Ge53 1.97"}, "loewdin_charges_e": {"Ge52": -0.05, "Ge53": 0.29, "Si73": 0.52, "N80": -0.39, "mean of all atoms": 0.03}, "gap_eV": {"r²SCAN+rVV10": 0.55, "HSE06-D3(BJ)": 0.88}, "dipole_e_Å": 0.18}, {"state": "the path's end", "is": "a minimum", "energy_eV": -1.09, "lengths_Å": {"Si73–Ge52": 2.37, "N80–Ge53": 1.86, "Si73–N80": 4.31}, "stiff_vibrations_per_cm": [1374, 1412, 2189, 2210, 2223, 2926, 2960], "bonded_neighbours_Å": {"Ge52": "Si73 2.37, Ge44 2.45, Ge45 2.46, Ge49 2.50", "Ge53": "N80 1.86, Ge45 2.49, Ge46 2.51, Ge50 2.58", "Si73": "H76 1.48, H75 1.48, H74 1.49, Ge52 2.37", "N80": "C81 1.47, C78 1.47, Ge53 1.86"}, "loewdin_charges_e": {"Ge52": -0.02, "Ge53": 0.36, "Si73": 0.43, "N80": -0.42, "mean of all atoms": 0.03}, "gap_eV": {"r²SCAN+rVV10": 0.35, "HSE06-D3(BJ)": 0.74}, "dipole_e_Å": 0.09}]}, "structures": {"about": "Positions in Å of the reacting groups and the atoms that hold them, with the vacuum along +z. The slab is periodic in its plane, so two bonded atoms may be printed a cell apart. The minima and saddles are r²SCAN+rVV10's.", "the path's start": "Ge44 7.08 1.52 13.95; Ge45 9.76 4.26 14.12; Ge46 12.74 7.22 14.11; Ge49 6.31 4.96 14.79; Ge50 8.87 8.06 15.73; Ge52 7.94 3.21 15.54; Ge53 10.74 6.28 15.29; Si73 9.93 4.44 17.58; H74 9.66 4.07 18.99; H75 10.45 3.27 16.86; H76 8.79 5.23 17.08; C77 11.61 8.10 18.05; C78 10.99 6.77 18.42; C79 11.32 6.44 19.88; N80 11.28 5.64 17.45; C81 12.62 4.94 17.48; C82 13.83 5.85 17.46; C83 12.78 3.91 18.60; H84 12.68 8.13 18.21; H85 11.42 8.36 17.01; H86 11.15 8.88 18.66; H87 9.90 6.89 18.34; H88 12.39 6.46 20.06; H89 10.91 5.48 20.20; H90 10.87 7.22 20.50; H91 12.63 4.37 16.53; H92 13.99 6.34 18.43; H93 13.76 6.63 16.70; H94 14.71 5.24 17.24; H95 11.94 3.22 18.68; H96 13.67 3.32 18.38; H97 12.92 4.39 19.57", "the saddle": "Ge44 7.03 1.41 13.97; Ge45 9.81 4.33 14.02; Ge46 12.65 7.16 14.15; Ge49 6.20 5.03 14.79; Ge50 8.85 8.01 15.73; Ge52 7.90 3.28 15.26; Ge53 10.71 6.20 15.43; Si73 9.20 3.84 17.19; H74 8.84 3.29 18.53; H75 10.41 3.12 16.71; H76 8.64 5.22 17.14; C77 11.44 7.88 18.19; C78 10.73 6.53 18.28; C79 10.79 6.01 19.71; N80 11.11 5.54 17.24; C81 12.38 4.77 17.35; C82 13.66 5.59 17.42; C83 12.42 3.74 18.49; H84 12.50 7.82 18.44; H85 11.36 8.31 17.19; H86 10.97 8.59 18.88; H87 9.67 6.73 18.06; H88 11.81 5.96 20.08; H89 10.33 5.03 19.81; H90 10.24 6.71 20.35; H91 12.41 4.19 16.41; H92 13.76 6.09 18.38; H93 13.71 6.35 16.64; H94 14.52 4.92 17.30; H95 11.48 3.21 18.62; H96 13.19 3.00 18.24; H97 12.70 4.19 19.44", "the path's end": "Ge44 7.05 1.46 13.95; Ge45 9.90 4.36 14.07; Ge46 12.66 7.17 14.14; Ge49 6.22 5.08 14.80; Ge50 8.84 8.10 15.70; Ge52 7.97 3.34 15.22; Ge53 10.67 6.30 15.41; Si73 7.85 2.85 17.53; H74 6.47 2.35 17.79; H75 8.82 1.79 17.93; H76 8.08 4.07 18.35; C77 11.37 7.81 18.43; C78 10.62 6.48 18.25; C79 10.56 5.73 19.58; N80 11.08 5.67 17.11; C81 12.22 4.75 17.20; C82 13.50 5.35 17.77; C83 11.87 3.42 17.87; H84 12.42 7.65 18.71; H85 11.37 8.38 17.50; H86 10.89 8.42 19.20; H87 9.59 6.75 18.01; H88 11.55 5.50 19.97; H89 9.99 4.81 19.49; H90 10.06 6.37 20.31; H91 12.45 4.49 16.15; H92 13.41 5.58 18.83; H93 13.78 6.27 17.24; H94 14.32 4.63 17.66; H95 10.95 3.01 17.46; H96 12.68 2.70 17.70; H97 11.75 3.52 18.95"}, "run_times": ["search for the step's paths with the learned potential PET-MAD and D3(BJ) (97 atoms): 3,696 s on 16 vCPUs (AMD EPYC).", "first guesses at the step's saddles with the learned potential PET-MAD and D3(BJ) (97 atoms): 485 s on 16 vCPUs (AMD EPYC).", "searches for saddles and their ends with a learned potential, and not DFT, 3 runs (97 atoms): 8 to 509 s each on one shared H100.", "turning groups about their bonds, with no energies: 3 s on 4 vCPUs (AMD EPYC).", "relaxations with a learned potential, and not DFT, 2 runs (97 atoms): 25 to 63 s each on one shared H100.", "checks of the proposed structures with the learned potential PET-MAD and D3(BJ), 2 runs (97 atoms): 22 to 254 s each on 8 vCPUs (AMD EPYC).", "r²SCAN+rVV10 relaxation in our DFT code, with the learned potential PET-MAD choosing the steps, 9 runs (72 to 97 atoms): 51 to 289 s each on 16 vCPUs (AMD EPYC, Intel Xeon).", "r²SCAN+rVV10 single point in our DFT code, with a search for lower electronic states, 12 runs (72 to 97 atoms): 140 to 422 s each on 16 vCPUs (AMD EPYC, AMD EPYC 9755, Intel Xeon, Intel Xeon 6975P-C).", "r²SCAN+rVV10 relaxation of a molecule in our DFT code, with the learned potential PET-MAD choosing the steps (25 atoms): 37 s on 8 vCPUs (AMD EPYC).", "r²SCAN+rVV10 single point of a molecule in our DFT code, with a search for lower electronic states (25 atoms): 50 s on 8 vCPUs (AMD EPYC).", "r²SCAN+rVV10 search for saddles and their ends in our DFT code, with the learned potential PET-MAD choosing the steps (97 atoms): 4,367 s on 16 vCPUs (Intel Xeon).", "search for the lowest product with the learned potential PET-MAD and D3(BJ) (97 atoms): 489 s on 16 vCPUs (AMD EPYC).", "rev-vdW-DF2 single point in our DFT code, with a search for lower electronic states, 2 runs (72 to 97 atoms): 82 to 259 s each on 16 vCPUs (AMD EPYC, Intel Xeon).", "RPBE single point in our DFT code, with a search for lower electronic states, 2 runs (72 to 97 atoms): 85 to 1,015 s each on 16 vCPUs (AMD EPYC, Intel Xeon).", "HSE06-D3(BJ) single point in our DFT code, with a search for lower electronic states (97 atoms): 24 s on one H100.", "rev-vdW-DF2 single point of a molecule in our DFT code, with a search for lower electronic states (25 atoms): 27 s on 8 vCPUs (AMD EPYC).", "RPBE single point of a molecule in our DFT code, with a search for lower electronic states (25 atoms): 16 s on 8 vCPUs (AMD EPYC).", "HSE06-D3(BJ) single point of a molecule in our DFT code, with a search for lower electronic states (25 atoms): 13 s on one H200.", "HSE06-D3(BJ) single point in our DFT code, with a search for lower electronic states (72 atoms): 24 s on one H200.", "rev-vdW-DF2 single points on 3 structures in our DFT code, with a search for lower electronic states (97 atoms): 772 s on 16 vCPUs (Intel Xeon).", "RPBE single points on 3 structures in our DFT code, with a search for lower electronic states (97 atoms): 453 s on 16 vCPUs (AMD EPYC).", "HSE06-D3(BJ) single points on 3 structures in our DFT code, with a search for lower electronic states (97 atoms): 72 s on one H100.", "r²SCAN+rVV10 force constants by finite differences in our DFT code, 4 runs (72 to 97 atoms): 548 to 3,024 s each on 16 vCPUs (AMD EPYC, Intel Xeon).", "r²SCAN+rVV10 force constants by finite differences in our DFT code (25 atoms): 372 s on 8 vCPUs (AMD EPYC)."]}